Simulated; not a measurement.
{"formula": "RhSb2O6", "space_group": "P4_2/mnm", "property": "Mössbauer parameters", "of": {"nucleus": "121Sb"}, "method": {"name": "r²SCAN", "program": "dft", "known_error": "In our tests its isomer shifts missed 16 measured ones by 0.5 mm/s on average, and its quadrupole couplings missed 83 measured ones of various elements, three of them Sb's, by 10% in the median."}, "notes": ["The parameters are for atoms at rest. Velocities are for the γ ray of 37.13 keV. The coupling is eQVzz, for the ground level's tabulated quadrupole moment Q of −543 mb (Stone, IAEA, INDC(NDS)-0833, 2021).", "The isomer shift is against InSb, from the density at the nucleus by a straight line that is fitted to the measured shifts of 16 sites. In our tests that line put InSb itself at +0.47 mm/s, and not at zero. How well it ranks similar crystals hasn't been tested.", "Spin–orbit coupling is left out, which can move the gradients at and beside Sb. In our tests it moved some heavy elements' by next to nothing, and Bi's in Bi₂Se₃ by over half."], "structure": {"cell": {"a": 4.735, "c": 9.537}, "sites": [["Rh", "2a", 0, 0, 0], ["Sb", "4e", 0, 0, 0.3334], ["O", "4f", 0.3078, 0.3078, 0], ["O", "8j", 0.3068, 0.3068, 0.332]], "relaxed_in": "r²SCAN", "starting_structure": "a guess, made by putting other elements into another crystal's structure, and relaxing or resizing it with learned potentials"}, "values": {"sites": {"Sb": {"isomer_shift_mm_per_s": 2.95, "quadrupole_coupling_mm_per_s": 2.96, "Vzz_1e21_V_per_m2": -6.75, "asymmetry": 0.38, "Vzz_axis": "along c"}}}, "ground_state": {"method": "r²SCAN", "program": "dft", "energy_above_hull_meV_per_atom": 85, "magnetic_order": "none"}, "notes_on_the_results": {"notes": ["By Löwdin's projections, Sb's valence shell holds 1.21 s and 1.72 p electrons, of which the p orbital along the axis of Vzz holds 0.57 electrons, and the two across it 0.57 each on average. These counts move charge from anions to cations, so they compare only between sites with like neighbours, and to about 0.03 electron. In our tests an imbalance of under 0.2 electron followed the gradient poorly. In a few test crystals an s electron was worth about −19 mm/s of shift, and a p electron +1."]}, "run_times": {"this_property": ["r²SCAN single point with electric field gradients (18 atoms, 968 k-points): 11 s on 16 vCPUs (AMD EPYC).", "r²SCAN single point with electric field gradients (18 atoms, 432 k-points): 24 s on 4 vCPUs (AMD EPYC).", "r²SCAN single point (18 atoms, 432 k-points): 36 s on 4 vCPUs (AMD EPYC).", "Together these used 6.9 vCPU-minutes."]}}